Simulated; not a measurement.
{"material": "amorphous SiO₂/largely crystalline HfO₂ with an oxide layer of 75% Ti and 25% Bi", "family": "dipole layers between amorphous silica and largely crystalline hafnia", "design": {"dopant": "Ti", "codopant": "Bi", "share": 25}, "added_cations_1e14_per_cm2": {"Bi": 1.81, "Ti": 5.44}, "method": "Learned potentials made this structure. NEP89 quenched the two films, and PET-MAD relaxed them, and then, with every mass set to 25 u, melted the middle of the stack at 5000 K, held it at 3200 K for 4.5 ps, cooled it to 1400 K in 9 ps and then to 100 K, and relaxed it. r²SCAN at 500 eV (PAW, Γ point, dipole correction) then relaxed it for up to 12 steps, towards 0.12 eV/Å. Atoms tagged 0 stayed where the potentials put them, and those tagged 2 moved as one body. The undoped stacks' and crystalline oxides' values were calculated beforehand in the DFT code, with the same PAW files. A threshold shift is the vacuum step of a blank, which is the same stack with a layer of HfO₂, less this stack's.", "check_against_measurements": "This method missed its check: for six elements, differences between mean shifts were 0.32 V off, where 0.25 was allowed and predicting no change gives 0.44. That supports a large change's direction, and not its size. The other quantities are unchecked. No measured shift was compared for Bi. Measured with Ti alone, in other stacks: about +0.25 V for 1 nm of its oxide (Maeng et al., Applied Physics Letters 96, 082905, 2010).", "limits": "There is no silicon channel, gate metal or fixed charge, and the layer was put at the interface by hand. The potentials have no explicit long-range electrostatics. PET-MAD's energies favour large dipoles more than r²SCAN's do, so it probably exaggerates differences between layers. The slab's free faces can set its gap. The melt's height is fixed by an assumed volume for each oxide, which the added thickness mostly repeats.", "note": "This is one small glass. Its step scatters from glass to glass by 0.6 to 1.2 V, depending on the layer, so only the mean of many is a prediction. A state's shares are as the DFT code divides it among the atoms, and another division would give other shares.", "zero_of_the_shifts": "The blank only adds HfO₂ to HfO₂, which should shift nothing, yet its vacuum step lies 0.26 ± 0.05 V from that of the stack with no layer, for an unknown cause. So the zero of these shifts is unsure by about that much, and those from the blank were mostly more negative than the measured ones.", "threshold_shift_of_all_cells_V": {"mean": -0.28, "standard_error": 0.057, "cells": 126, "mean_from_the_stack_with_no_layer": -0.018}, "r2SCAN": {"vacuum_step_hafnia_less_silica_eV": -1.083, "slab_gap_eV": 2.942, "highest_filled_state_shares": {"O": 0.95, "Si": 0.03, "Hf": 0.01, "Ti": 0.0, "Bi": 0.0}, "lowest_empty_state_shares": {"O": 0.22, "Si": 0.01, "Hf": 0.02, "Ti": 0.75, "Bi": 0.01}, "threshold_shift_V": 0.535, "largest_force_left_eV_per_angstrom": 0.105, "dopants": {"Bi": {"effective_coordination_number": 3.51, "oxygen_bond_angstrom": 2.202, "share_of_its_oxygens_on_Si": 0.5, "share_of_its_oxygens_on_Hf": 0.62}, "Ti": {"effective_coordination_number": 4.1, "oxygen_bond_angstrom": 1.844, "share_of_its_oxygens_on_Si": 0.33, "share_of_its_oxygens_on_Hf": 0.58}}, "Si_O_Si_bridges": 37, "oxygens_on_one_Si": 22, "O_O_bonds": 0}, "structure_from_the_learned_potentials": {"cell_angstrom": [10.5, 10.5, 29.0], "elements": "O O Si Si O O O O O Si O O O Si Si Si O O Si O Si O O Si O Si O Si O O O O O O O Si Si O Si O Si Si Si O O O Si Si O Si O O O O Si O O Si O O O O O O Si O O O O O Si O Hf O O O O Hf Hf Hf O O O O O Hf O Hf O Hf O O O O Hf Hf O O Hf O O O Hf Hf Hf O O O O Hf O O Hf O O Hf Hf O O O O O O O O Hf O Hf O O O O Hf O O O Hf Hf O Hf O O Hf O O O O Ti O Ti Bi O Bi O O O O O O O O Ti O O Ti Ti Ti", "tags": "01011100010100111110101100111011011000000010000101000001101110110101001122121222111121212111222212121112122211222112112212211112111212212221121211111111111111111111111", "positions_angstrom": [[4.548, 9.423, 6.206], [9.802, 3.473, 9.289], [1.286, 8.733, 8.815], [0.327, 2.264, 9.75], [2.283, 4.42, 12.738], [3.465, 1.301, 10.609], [8.358, 1.677, 8.377], [8.595, 7.397, 7.67], [8.01, 4.345, 7.482], [4.066, 5.42, 9.988], [7.079, 8.586, 5.717], [10.17, 1.055, 10.573], [4.397, 6.359, 8.593], [4.321, 5.8, 7.097], [5.043, 8.965, 12.54], [2.778, 10.387, 11.138], [9.18, 9.158, 9.73], [8.146, 9.673, 14.286], [8.907, 10.46, 17.747], [0.946, 1.65, 8.359], [9.346, 7.643, 9.11], [2.76, 8.645, 8.128], [5.904, 1.516, 9.62], [3.154, 4.021, 14.074], [8.089, 6.135, 5.49], [7.242, 4.876, 6.137], [5.57, 10.384, 13.259], [4.389, 2.212, 9.651], [8.984, 9.071, 18.637], [6.336, 0.711, 5.235], [4.062, 9.418, 11.313], [4.502, 3.8, 9.945], [6.229, 2.314, 7.274], [6.223, 1.825, 15.104], [5.08, 9.25, 15.843], [0.662, 1.818, 6.748], [0.393, 9.435, 6.141], [3.767, 2.085, 8.208], [6.037, 2.273, 5.676], [2.039, 2.406, 6.172], [8.977, 3.139, 7.946], [6.831, 1.205, 8.274], [9.237, 10.27, 10.933], [0.237, 0.528, 5.842], [6.647, 10.227, 7.654], [4.456, 2.57, 5.536], [3.451, 2.866, 6.791], [9.428, 8.958, 13.689], [1.895, 8.942, 5.699], [1.508, 4.574, 11.328], [9.952, 2.892, 6.663], [6.951, 3.549, 5.165], [3.434, 4.455, 7.073], [9.718, 8.455, 5.547], [8.378, 7.651, 6.082], [3.329, 2.406, 14.15], [1.332, 3.079, 10.71], [3.227, 8.516, 6.554], [7.759, 0.327, 11.219], [0.074, 5.268, 11.74], [2.076, 0.294, 12.552], [3.613, 6.975, 6.226], [2.139, 4.523, 15.3], [4.866, 5.958, 11.239], [6.135, 9.835, 6.156], [8.671, 6.693, 10.241], [0.512, 7.299, 8.992], [6.342, 8.07, 12.214], [0.296, 9.447, 7.754], [5.799, 5.492, 6.531], [5.411, 7.751, 16.334], [1.675, 9.63, 10.153], [1.56, 0.118, 22.306], [5.394, 8.872, 21.826], [8.579, 7.216, 16.418], [0.191, 0.122, 23.778], [1.414, 7.006, 20.107], [9.396, 1.868, 23.406], [1.559, 7.118, 22.304], [9.396, 8.867, 23.408], [6.441, 3.683, 20.177], [9.332, 3.537, 19.897], [4.1, 6.945, 16.749], [9.007, 1.219, 18.783], [5.44, 7.121, 23.784], [8.029, 7.002, 18.367], [8.251, 0.118, 23.834], [5.355, 5.564, 19.718], [2.671, 1.868, 22.022], [10.464, 5.328, 19.652], [1.562, 8.737, 18.179], [4.452, 10.417, 18.95], [0.192, 7.121, 23.779], [8.251, 3.619, 23.833], [4.144, 8.867, 23.409], [6.808, 7.118, 22.31], [1.287, 5.246, 18.039], [0.144, 5.374, 21.821], [5.513, 6.356, 13.067], [7.919, 1.869, 22.022], [0.688, 2.196, 14.812], [6.318, 7.043, 15.114], [5.434, 1.581, 19.544], [1.559, 3.618, 22.305], [5.457, 8.913, 19.587], [8.251, 7.118, 23.835], [5.44, 0.12, 23.783], [7.92, 5.369, 22.021], [6.266, 8.052, 17.764], [0.122, 1.925, 19.671], [7.922, 8.868, 22.022], [5.44, 3.62, 23.785], [4.143, 5.368, 23.411], [9.158, 7.309, 13.447], [1.391, 3.671, 20.204], [4.144, 1.867, 23.411], [6.53, 10.368, 15.229], [6.673, 5.354, 18.236], [0.145, 8.873, 21.822], [5.393, 5.373, 21.827], [4.135, 7.354, 19.533], [0.191, 3.62, 23.777], [2.999, 3.619, 23.833], [6.694, 7.132, 20.166], [2.292, 10.419, 15.549], [7.803, 3.613, 18.487], [10.018, 5.254, 15.13], [6.809, 0.117, 22.311], [3.71, 5.03, 18.682], [3.621, 2.456, 19.293], [9.125, 5.256, 18.114], [2.999, 0.118, 23.833], [0.317, 3.595, 16.152], [0.144, 1.873, 21.82], [2.673, 8.869, 22.018], [0.931, 0.125, 20.15], [9.396, 5.368, 23.407], [6.808, 3.619, 22.31], [5.393, 1.874, 21.827], [2.627, 6.873, 18.105], [8.189, 2.46, 13.484], [2.998, 7.118, 23.832], [0.244, 8.708, 19.716], [2.671, 5.369, 22.02], [4.514, 4.836, 14.002], [9.422, 7.049, 19.874], [4.198, 7.882, 13.438], [2.498, 3.632, 18.709], [6.415, 2.286, 18.013], [8.161, 6.226, 15.043], [6.593, 1.638, 12.295], [6.639, 0.038, 20.239], [1.187, 6.473, 14.457], [9.849, 9.526, 12.238], [7.319, 4.66, 15.39], [10.298, 10.418, 16.902], [7.514, 5.493, 12.782], [7.591, 0.005, 16.883], [1.06, 2.615, 17.862], [1.547, 7.369, 16.266], [0.223, 8.874, 14.654], [2.035, 1.125, 14.208], [8.926, 2.93, 16.569], [2.446, 5.424, 10.294], [8.935, 6.129, 11.933], [1.113, 9.294, 16.32], [7.662, 2.908, 15.143]]}, "structure_after_r2SCAN": {"cell_angstrom": [10.5, 10.5, 29.0], "elements": "O O Si Si O O O O O Si O O O Si Si Si O O Si O Si O O Si O Si O Si O O O O O O O Si Si O Si O Si Si Si O O O Si Si O Si O O O O Si O O Si O O O O O O Si O O O O O Si O Hf O O O O Hf Hf Hf O O O O O Hf O Hf O Hf O O O O Hf Hf O O Hf O O O Hf Hf Hf O O O O Hf O O Hf O O Hf Hf O O O O O O O O Hf O Hf O O O O Hf O O O Hf Hf O Hf O O Hf O O O O Ti O Ti Bi O Bi O O O O O O O O Ti O O Ti Ti Ti", "tags": "01011100010100111110101100111011011000000010000101000001101110110101001122121222111121212111222212121112122211222112112212211112111212212221121211111111111111111111111", "positions_angstrom": [[4.548, 9.423, 6.206], [9.8, 3.45, 9.305], [1.286, 8.733, 8.815], [0.313, 2.219, 9.742], [2.579, 4.142, 12.606], [3.551, 1.212, 10.599], [8.358, 1.677, 8.377], [8.595, 7.397, 7.67], [8.01, 4.345, 7.482], [4.172, 5.371, 9.953], [7.079, 8.586, 5.717], [10.16, 1.003, 10.545], [4.397, 6.359, 8.593], [4.321, 5.8, 7.097], [5.191, 8.836, 12.516], [2.872, 10.305, 11.136], [9.157, 9.109, 9.718], [8.56, 9.445, 14.216], [9.377, 10.013, 17.616], [0.946, 1.65, 8.359], [9.357, 7.617, 9.092], [2.76, 8.645, 8.128], [5.945, 1.485, 9.628], [3.52, 3.802, 13.914], [8.089, 6.135, 5.49], [7.242, 4.876, 6.137], [5.742, 10.193, 13.305], [4.429, 2.164, 9.642], [9.503, 8.64, 18.523], [6.336, 0.711, 5.235], [4.139, 9.315, 11.352], [4.579, 3.75, 9.924], [6.229, 2.314, 7.274], [6.808, 1.554, 14.815], [5.536, 8.929, 15.816], [0.662, 1.818, 6.748], [0.393, 9.435, 6.141], [3.767, 2.085, 8.208], [6.037, 2.273, 5.676], [2.039, 2.406, 6.172], [8.977, 3.139, 7.946], [6.831, 1.205, 8.274], [9.29, 10.191, 10.943], [0.237, 0.528, 5.842], [6.647, 10.227, 7.654], [4.456, 2.57, 5.536], [3.451, 2.866, 6.791], [9.825, 8.746, 13.557], [1.895, 8.942, 5.699], [1.709, 4.404, 11.273], [9.952, 2.892, 6.663], [6.951, 3.549, 5.165], [3.434, 4.455, 7.073], [9.718, 8.455, 5.547], [8.378, 7.651, 6.082], [3.766, 2.203, 14.039], [1.43, 2.96, 10.622], [3.227, 8.516, 6.554], [7.828, 0.18, 11.361], [0.313, 5.124, 11.712], [2.188, 0.215, 12.55], [3.613, 6.975, 6.226], [2.566, 4.366, 15.142], [5.047, 5.902, 11.148], [6.135, 9.835, 6.156], [8.751, 6.564, 10.166], [0.512, 7.299, 8.992], [6.502, 7.99, 12.098], [0.296, 9.447, 7.754], [5.799, 5.492, 6.531], [5.928, 7.416, 16.18], [1.731, 9.593, 10.159], [2.183, -0.386, 22.061], [6.018, 8.368, 21.582], [9.086, 6.891, 16.217], [0.814, -0.383, 23.534], [2.008, 6.516, 19.857], [10.02, 1.363, 23.161], [2.182, 6.614, 22.06], [10.02, 8.362, 23.164], [7.044, 3.168, 19.941], [9.946, 3.097, 19.677], [4.657, 6.526, 16.545], [9.532, 0.838, 18.573], [6.063, 6.617, 23.54], [8.611, 6.503, 18.125], [8.875, -0.387, 23.589], [5.963, 5.06, 19.479], [3.295, 1.364, 21.777], [11.086, 4.844, 19.422], [2.134, 8.302, 17.977], [5.029, 9.932, 18.774], [0.815, 6.616, 23.534], [8.874, 3.114, 23.588], [4.767, 8.362, 23.165], [7.431, 6.614, 22.066], [1.875, 4.798, 17.747], [0.768, 4.869, 21.576], [5.809, 6.237, 12.932], [8.543, 1.364, 21.778], [1.132, 2.094, 14.804], [6.788, 6.797, 14.903], [6.038, 1.097, 19.325], [2.182, 3.114, 22.06], [6.051, 8.435, 19.386], [8.874, 6.613, 23.59], [6.063, -0.384, 23.538], [8.544, 4.865, 21.777], [6.839, 7.577, 17.575], [0.723, 1.464, 19.42], [8.545, 8.363, 21.778], [6.063, 3.116, 23.54], [4.767, 4.863, 23.166], [9.492, 7.125, 13.274], [2.025, 3.198, 19.962], [4.768, 1.362, 23.167], [6.948, 10.077, 15.146], [7.328, 4.853, 18.031], [0.768, 8.368, 21.577], [6.017, 4.868, 21.582], [4.734, 6.868, 19.306], [0.814, 3.115, 23.532], [3.622, 3.114, 23.588], [7.296, 6.626, 19.929], [2.737, 10.184, 15.464], [8.427, 3.076, 18.241], [10.456, 5.042, 14.867], [7.432, -0.387, 22.066], [4.286, 4.57, 18.464], [4.22, 1.964, 19.058], [9.83, 4.732, 17.756], [3.623, -0.387, 23.588], [0.772, 3.595, 16.15], [0.768, 1.368, 21.575], [3.296, 8.364, 21.774], [1.491, -0.35, 19.893], [10.019, 4.864, 23.162], [7.431, 3.114, 22.066], [6.016, 1.369, 21.582], [3.208, 6.444, 17.883], [8.596, 2.459, 13.153], [3.622, 6.613, 23.587], [0.813, 8.241, 19.482], [3.295, 4.864, 21.776], [4.87, 4.631, 13.772], [10.02, 6.53, 19.594], [4.424, 7.684, 13.417], [3.119, 3.128, 18.442], [6.966, 1.822, 17.768], [8.607, 5.945, 14.816], [6.709, 1.558, 12.404], [7.263, -0.444, 19.99], [1.646, 6.281, 14.17], [10.093, 9.397, 12.113], [7.805, 4.386, 15.241], [10.753, 9.961, 16.745], [7.78, 5.339, 12.688], [8.03, -0.449, 16.796], [1.598, 2.22, 17.654], [2.077, 7.047, 16.02], [0.678, 8.591, 14.441], [2.389, 0.989, 14.207], [9.445, 2.586, 16.344], [2.562, 5.361, 10.277], [9.173, 5.957, 11.793], [1.636, 8.951, 16.143], [8.266, 2.683, 14.876]]}, "run_times": ["melt and quench of 2 cells with the learned potential PET-MAD, 64 runs (167 atoms): 2,158 to 6,281 s each on 4 vCPUs (AMD EPYC, Intel Xeon).", "r²SCAN relaxation, 128 runs (167 atoms): 103 to 1,185 s each on 16 vCPUs (AMD EPYC, Intel Xeon).", "HSE06 single point, 4 runs (167 atoms): 488 to 725 s each on 16 vCPUs (AMD EPYC, Intel Xeon)."]}